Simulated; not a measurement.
{"material": "amorphous Ga₀.₆P₀.₄O₁.₉ on GaN", "family": "amorphous insulators on GaN and silicon carbide", "design": {"channel": "GaN", "host": "Ga", "guest": "P", "share": 0.4, "nitrogen": 0}, "what": "one periodic stack of amorphous Ga₀.₆P₀.₄O₁.₉ and GaN(0001), with two interfaces", "formula": "Ga145H18N120O89P17", "method": "Quenched from the melt with the learned potential PET-MAD, and partly relaxed in r²SCAN with the channel's inner planes held. The barriers use this stack's line-up, HSE06 edges for the channel, and dielectric-dependent PBE0 edges for the vibrating glass. The channel is two mirrored halves, whose backs are capped with hydrogen and face each other across a gap.", "check_against_measurements": {"summary": "Barriers for holes were compared with 18 photoemission values from three groups, mostly of simple oxides on GaN. A change of insulator within one group's values was 0.63 eV off, against 1.03 eV for predicting no change, but among the metal oxides alone it was hardly better than predicting no change. Barriers for electrons failed the same check (1.6 eV off, no better than no change), and oxynitrides, the interface's own dipole and the other properties are unchecked.", "properties": {"barrier for holes": {"bar": "missed, with an error in a change of 0.63 eV, where 0.5 was allowed and predicting no change gives 1.03", "least_change_taken_as_resolved": "0.65 eV"}}, "failed": {"barrier for electrons": "an error in a change of 1.63 eV, against a bar of 0.50 and 1.60 for predicting no change"}}, "known_limit": "Against 12 measured cases on GaN and SiC, ten of this method's conduction edges were within about 0.8 eV, as often high as low. MgO's was about 3 eV too low, and that of an oxide of Al and Ti 1.5 eV too high. So a change in the barrier for electrons between insulators was no better than predicting none.", "caveats": ["By our own rule, a cell is partly crystallised if its cations' strongest Bragg peak is over half a perfect crystal's. Glassy ones have 0.15 to 0.4 of it, and some lie between.", "The hybrid's gaps of these glasses can miss those of real films by about 2 eV either way. Silica's is 9.9 eV against a measured 8.9 (Afanas'ev and Stesmans, 2000), and MgO's barriers on GaN are 2.3 eV for holes and 0.1 for electrons, against a measured 1.2 and 2.8 (Supardan and colleagues, 2019)."], "against_photoemission": "This very pair wasn't compared. In the check's Ga₂O₃ on GaN, the insulator's conduction edge over the channel's valence edge is 0.38 eV below one group's measured value, and the barrier for holes is within 0.1 eV of one group's measured value. This design may miss by another amount.", "quench_ps": 13.8, "partly_crystallised": false, "strongest_bragg_peak_of_the_cations": 0.209, "barriers_ev": {"electrons": 1.63, "holes": 2.448}, "r2scan_gap_at_one_k_point_ev": 1.628, "largest_force_left_ev_angstrom": 0.122, "structure_from_learned_potential": {"lattice_angstrom": [[9.567, 5.524, 0.0], [-9.567, 5.524, 0.0], [0.0, 0.0, 46.894]], "sites_fractional": [["Ga", 0.9957, 0.4997, 0.5968], ["Ga", 0.1624, 0.8347, 0.5967], ["Ga", 0.9953, 0.9955, 0.5969], ["Ga", 0.1642, 0.3321, 0.5987], ["Ga", 0.3359, 0.6677, 0.5963], ["Ga", 0.3283, 0.1657, 0.5971], ["Ga", 0.5085, 0.4978, 0.6066], ["Ga", 0.6655, 0.8313, 0.5958], ["Ga", 0.5019, 0.0011, 0.5954], ["Ga", 0.6604, 0.3416, 0.5982], ["Ga", 0.8274, 0.6578, 0.597], ["Ga", 0.8318, 0.1697, 0.5978], ["N", 0.1667, 0.6676, 0.5855], ["N", 0.3334, 0.0001, 0.5848], ["N", 0.1608, 0.1644, 0.5848], ["N", 0.3364, 0.4982, 0.5872], ["N", 0.5002, 0.8341, 0.5823], ["N", 0.4907, 0.333, 0.5847], ["N", 0.6622, 0.6626, 0.5856], ["N", 0.8309, 0.0019, 0.5849], ["N", 0.6665, 0.173, 0.5848], ["N", 0.835, 0.4989, 0.582], ["N", 0.9953, 0.8307, 0.5826], ["N", 0.0001, 0.3339, 0.5845], ["Ga", 0.1664, 0.6666, 0.543], ["Ga", 0.3334, 0.0004, 0.5427], ["Ga", 0.1659, 0.1666, 0.543], ["Ga", 0.3353, 0.499, 0.5445], ["Ga", 0.5001, 0.8332, 0.5416], ["Ga", 0.4993, 0.3349, 0.5436], ["Ga", 0.665, 0.6641, 0.5437], ["Ga", 0.8331, 0.0004, 0.5428], ["Ga", 0.6673, 0.1688, 0.543], ["Ga", 0.8335, 0.5, 0.5418], ["Ga", 0.9989, 0.8326, 0.5422], ["Ga", 0.0004, 0.3336, 0.5429], ["N", 0.0, 0.5, 0.5293], ["N", 0.1667, 0.8333, 0.5293], ["N", 0.0, 0.0, 0.5293], ["N", 0.1667, 0.3333, 0.5293], ["N", 0.3333, 0.6667, 0.5293], ["N", 0.3333, 0.1667, 0.5293], ["N", 0.5, 0.5, 0.5293], ["N", 0.6667, 0.8333, 0.5293], ["N", 0.5, 0.0, 0.5293], ["N", 0.6667, 0.3333, 0.5293], ["N", 0.8333, 0.6667, 0.5293], ["N", 0.8333, 0.1667, 0.5293], ["Ga", 0.0, 0.5, 0.4875], ["Ga", 0.1667, 0.8333, 0.4875], ["Ga", 0.0, 0.0, 0.4875], ["Ga", 0.1667, 0.3333, 0.4875], ["Ga", 0.3333, 0.6667, 0.4875], ["Ga", 0.3333, 0.1667, 0.4875], ["Ga", 0.5, 0.5, 0.4875], ["Ga", 0.6667, 0.8333, 0.4875], ["Ga", 0.5, 0.0, 0.4875], ["Ga", 0.6667, 0.3333, 0.4875], ["Ga", 0.8333, 0.6667, 0.4875], ["Ga", 0.8333, 0.1667, 0.4875], ["N", 0.1667, 0.6667, 0.4739], ["N", 0.3333, 1.0, 0.4739], ["N", 0.1667, 0.1667, 0.4739], ["N", 0.3333, 0.5, 0.4739], ["N", 0.5, 0.8333, 0.4739], ["N", 0.5, 0.3333, 0.4739], ["N", 0.6667, 0.6667, 0.4739], ["N", 0.8333, 1.0, 0.4739], ["N", 0.6667, 0.1667, 0.4739], ["N", 0.8333, 0.5, 0.4739], ["N", 0.0, 0.8333, 0.4739], ["N", 1.0, 0.3333, 0.4739], ["Ga", 0.1667, 0.6667, 0.4322], ["Ga", 0.3333, 1.0, 0.4322], ["Ga", 0.1667, 0.1667, 0.4322], ["Ga", 0.3333, 0.5, 0.4322], ["Ga", 0.5, 0.8333, 0.4322], ["Ga", 0.5, 0.3333, 0.4322], ["Ga", 0.6667, 0.6667, 0.4322], ["Ga", 0.8333, 1.0, 0.4322], ["Ga", 0.6667, 0.1667, 0.4322], ["Ga", 0.8333, 0.5, 0.4322], ["Ga", 0.0, 0.8333, 0.4322], ["Ga", 1.0, 0.3333, 0.4322], ["N", 0.0, 0.5, 0.4185], ["N", 0.1667, 0.8333, 0.4185], ["N", 0.0, 0.0, 0.4185], ["N", 0.1667, 0.3333, 0.4185], ["N", 0.3333, 0.6667, 0.4185], ["N", 0.3333, 0.1667, 0.4185], ["N", 0.5, 0.5, 0.4185], ["N", 0.6667, 0.8333, 0.4185], ["N", 0.5, 0.0, 0.4185], ["N", 0.6667, 0.3333, 0.4185], ["N", 0.8333, 0.6667, 0.4185], ["N", 0.8333, 0.1667, 0.4185], ["Ga", 0.0, 0.5, 0.3768], ["Ga", 0.1667, 0.8333, 0.3768], ["Ga", 0.0, 0.0, 0.3768], ["Ga", 0.1667, 0.3333, 0.3768], ["Ga", 0.3333, 0.6667, 0.3768], ["Ga", 0.3333, 0.1667, 0.3768], ["Ga", 0.5, 0.5, 0.3768], ["Ga", 0.6667, 0.8333, 0.3768], ["Ga", 0.5, 0.0, 0.3768], ["Ga", 0.6667, 0.3333, 0.3768], ["Ga", 0.8333, 0.6667, 0.3768], ["Ga", 0.8333, 0.1667, 0.3768], ["N", 0.1667, 0.6667, 0.3631], ["N", 0.3333, 1.0, 0.3631], ["N", 0.1667, 0.1667, 0.3631], ["N", 0.3333, 0.5, 0.3631], ["N", 0.5, 0.8333, 0.3631], ["N", 0.5, 0.3333, 0.3631], ["N", 0.6667, 0.6667, 0.3631], ["N", 0.8333, 1.0, 0.3631], ["N", 0.6667, 0.1667, 0.3631], ["N", 0.8333, 0.5, 0.3631], ["N", 0.0, 0.8333, 0.3631], ["N", 1.0, 0.3333, 0.3631], ["H", 0.3333, 1.0, 0.3414], ["H", 0.1667, 0.1667, 0.3414], ["H", 0.3333, 0.5, 0.3414], ["H", 0.5, 0.8333, 0.3414], ["H", 0.6667, 0.6667, 0.3414], ["H", 0.6667, 0.1667, 0.3414], ["H", 0.8333, 0.5, 0.3414], ["H", 0.0, 0.8333, 0.3414], ["H", 1.0, 0.3333, 0.3414], ["Ga", 0.9986, 0.5036, 0.9994], ["Ga", 0.1684, 0.8343, 0.0005], ["Ga", 0.0034, 0.0019, 0.9998], ["Ga", 0.1693, 0.335, 0.9997], ["Ga", 0.3442, 0.6588, 0.9987], ["Ga", 0.3368, 0.1707, 0.999], ["Ga", 0.5066, 0.5078, 0.9966], ["Ga", 0.662, 0.8231, 0.9966], ["Ga", 0.494, 0.9906, 0.0014], ["Ga", 0.665, 0.3287, 0.0011], ["Ga", 0.8365, 0.6743, 0.0024], ["Ga", 0.8315, 0.1644, 0.0003], ["N", 0.1735, 0.6673, 0.0117], ["N", 0.3331, 0.0011, 0.0139], ["N", 0.1666, 0.1676, 0.013], ["N", 0.3301, 0.4899, 0.0155], ["N", 0.5036, 0.8311, 0.014], ["N", 0.5019, 0.3356, 0.0128], ["N", 0.669, 0.6682, 0.0147], ["N", 0.8326, 0.9971, 0.0118], ["N", 0.6621, 0.1607, 0.0134], ["N", 0.8307, 0.4998, 0.014], ["N", 0.007, 0.8383, 0.0146], ["N", 0.9991, 0.3343, 0.0122], ["Ga", 0.1687, 0.6668, 0.0544], ["Ga", 0.3334, 0.0007, 0.0553], ["Ga", 0.167, 0.1674, 0.0548], ["Ga", 0.3334, 0.4987, 0.0556], ["Ga", 0.501, 0.8322, 0.0551], ["Ga", 0.4999, 0.3348, 0.0545], ["Ga", 0.6655, 0.6666, 0.0552], ["Ga", 0.8323, 0.9982, 0.0542], ["Ga", 0.6659, 0.1657, 0.0554], ["Ga", 0.8328, 0.5, 0.0554], ["Ga", 0.0013, 0.8344, 0.0559], ["Ga", 0.0008, 0.3338, 0.0546], ["N", 0.0, 0.5, 0.069], ["N", 0.1667, 0.8333, 0.069], ["N", 0.0, 0.0, 0.069], ["N", 0.1667, 0.3333, 0.069], ["N", 0.3333, 0.6667, 0.069], ["N", 0.3333, 0.1667, 0.069], ["N", 0.5, 0.5, 0.069], ["N", 0.6667, 0.8333, 0.069], ["N", 0.5, 0.0, 0.069], ["N", 0.6667, 0.3333, 0.069], ["N", 0.8333, 0.6667, 0.069], ["N", 0.8333, 0.1667, 0.069], ["Ga", 0.0, 0.5, 0.1108], ["Ga", 0.1667, 0.8333, 0.1108], ["Ga", 0.0, 0.0, 0.1108], ["Ga", 0.1667, 0.3333, 0.1108], ["Ga", 0.3333, 0.6667, 0.1108], ["Ga", 0.3333, 0.1667, 0.1108], ["Ga", 0.5, 0.5, 0.1108], ["Ga", 0.6667, 0.8333, 0.1108], ["Ga", 0.5, 0.0, 0.1108], ["Ga", 0.6667, 0.3333, 0.1108], ["Ga", 0.8333, 0.6667, 0.1108], ["Ga", 0.8333, 0.1667, 0.1108], ["N", 0.1667, 0.6667, 0.1244], ["N", 0.3333, 1.0, 0.1244], ["N", 0.1667, 0.1667, 0.1244], ["N", 0.3333, 0.5, 0.1244], ["N", 0.5, 0.8333, 0.1244], ["N", 0.5, 0.3333, 0.1244], ["N", 0.6667, 0.6667, 0.1244], ["N", 0.8333, 1.0, 0.1244], ["N", 0.6667, 0.1667, 0.1244], ["N", 0.8333, 0.5, 0.1244], ["N", 0.0, 0.8333, 0.1244], ["N", 1.0, 0.3333, 0.1244], ["Ga", 0.1667, 0.6667, 0.1661], ["Ga", 0.3333, 1.0, 0.1661], ["Ga", 0.1667, 0.1667, 0.1661], ["Ga", 0.3333, 0.5, 0.1661], ["Ga", 0.5, 0.8333, 0.1661], ["Ga", 0.5, 0.3333, 0.1661], ["Ga", 0.6667, 0.6667, 0.1661], ["Ga", 0.8333, 1.0, 0.1661], ["Ga", 0.6667, 0.1667, 0.1661], ["Ga", 0.8333, 0.5, 0.1661], ["Ga", 0.0, 0.8333, 0.1661], ["Ga", 1.0, 0.3333, 0.1661], ["N", 0.0, 0.5, 0.1798], ["N", 0.1667, 0.8333, 0.1798], ["N", 0.0, 0.0, 0.1798], ["N", 0.1667, 0.3333, 0.1798], ["N", 0.3333, 0.6667, 0.1798], ["N", 0.3333, 0.1667, 0.1798], ["N", 0.5, 0.5, 0.1798], ["N", 0.6667, 0.8333, 0.1798], ["N", 0.5, 0.0, 0.1798], ["N", 0.6667, 0.3333, 0.1798], ["N", 0.8333, 0.6667, 0.1798], ["N", 0.8333, 0.1667, 0.1798], ["Ga", 0.0, 0.5, 0.2215], ["Ga", 0.1667, 0.8333, 0.2215], ["Ga", 0.0, 0.0, 0.2215], ["Ga", 0.1667, 0.3333, 0.2215], ["Ga", 0.3333, 0.6667, 0.2215], ["Ga", 0.3333, 0.1667, 0.2215], ["Ga", 0.5, 0.5, 0.2215], ["Ga", 0.6667, 0.8333, 0.2215], ["Ga", 0.5, 0.0, 0.2215], ["Ga", 0.6667, 0.3333, 0.2215], ["Ga", 0.8333, 0.6667, 0.2215], ["Ga", 0.8333, 0.1667, 0.2215], ["N", 0.1667, 0.6667, 0.2352], ["N", 0.3333, 1.0, 0.2352], ["N", 0.1667, 0.1667, 0.2352], ["N", 0.3333, 0.5, 0.2352], ["N", 0.5, 0.8333, 0.2352], ["N", 0.5, 0.3333, 0.2352], ["N", 0.6667, 0.6667, 0.2352], ["N", 0.8333, 1.0, 0.2352], ["N", 0.6667, 0.1667, 0.2352], ["N", 0.8333, 0.5, 0.2352], ["N", 0.0, 0.8333, 0.2352], ["N", 1.0, 0.3333, 0.2352], ["H", 0.3333, 1.0, 0.2569], ["H", 0.1667, 0.1667, 0.2569], ["H", 0.3333, 0.5, 0.2569], ["H", 0.5, 0.8333, 0.2569], ["H", 0.6667, 0.6667, 0.2569], ["H", 0.6667, 0.1667, 0.2569], ["H", 0.8333, 0.5, 0.2569], ["H", 0.0, 0.8333, 0.2569], ["H", 1.0, 0.3333, 0.2569], ["O", 0.7603, 0.1072, 0.8565], ["O", 0.7528, 0.3412, 0.6725], ["O", 0.6168, 0.0135, 0.7675], ["O", 0.6755, 0.1256, 0.6955], ["O", 0.0388, 0.4711, 0.81], ["O", 0.6795, 0.4765, 0.6257], ["Ga", 0.7107, 0.4523, 0.7503], ["O", 0.5837, 0.5301, 0.777], ["O", 0.164, 0.5154, 0.6709], ["O", 0.7035, 0.324, 0.9598], ["Ga", 0.2805, 0.4202, 0.6646], ["O", 0.9708, 0.8533, 0.8186], ["O", 0.9811, 0.9623, 0.6362], ["O", 0.0122, 0.8452, 0.6797], ["O", 0.278, 0.611, 0.8315], ["O", 0.1705, 0.2483, 0.9137], ["O", 0.5182, 0.8461, 0.678], ["P", 0.2343, 0.3987, 0.9287], ["O", 0.0419, 0.1016, 0.8716], ["Ga", 0.2985, 0.2798, 0.8296], ["O", 0.2551, 0.6868, 0.9488], ["O", 0.8866, 0.2827, 0.7756], ["O", 0.8285, 0.185, 0.6375], ["O", 0.6355, 0.8061, 0.6354], ["P", 0.7642, 0.2432, 0.9408], ["O", 0.6514, 0.184, 0.82], ["O", 0.8158, 0.9529, 0.9113], ["Ga", 0.191, 0.0387, 0.9433], ["O", 0.5667, 0.6608, 0.7022], ["Ga", 0.5871, 0.6111, 0.74], ["O", 0.9029, 0.7061, 0.6349], ["Ga", 0.8653, 0.8522, 0.9418], ["O", 0.5771, 0.259, 0.7676], ["O", 0.3884, 0.4758, 0.9227], ["P", 0.0212, 0.998, 0.8052], ["O", 0.4608, 0.679, 0.748], ["O", 0.319, 0.1863, 0.6368], ["O", 0.9444, 0.8049, 0.9106], ["O", 0.2915, 0.3693, 0.7], ["O", 0.9657, 0.5284, 0.9622], ["Ga", 0.8192, 0.5155, 0.6531], ["O", 0.3481, 0.8984, 0.9151], ["O", 0.7675, 0.5881, 0.6826], ["O", 0.2493, 0.6201, 0.7171], ["O", 0.6001, 0.5049, 0.9605], ["O", 0.7651, 0.851, 0.8623], ["P", 0.4262, 0.1811, 0.6568], ["O", 0.5276, 0.0819, 0.8663], ["Ga", 0.8831, 0.0479, 0.8519], ["Ga", 0.4574, 0.7525, 0.7122], ["Ga", 0.9873, 0.3468, 0.6552], ["O", 0.1611, 0.4641, 0.9128], ["O", 0.3725, 0.7098, 0.6352], ["Ga", 0.5749, 0.5166, 0.6824], ["O", 0.8777, 0.3436, 0.921], ["O", 0.0666, 0.5274, 0.7577], ["P", 0.6964, 0.8417, 0.8942], ["O", 0.5525, 0.432, 0.7246], ["Ga", 0.5518, 0.6247, 0.9412], ["O", 0.1059, 0.8248, 0.7291], ["Ga", 0.7748, 0.521, 0.9504], ["Ga", 0.9271, 0.6996, 0.71], ["P", 0.7878, 0.2827, 0.7], ["Ga", 0.2654, 0.6085, 0.7586], ["P", 0.423, 0.2043, 0.7787], ["O", 0.1952, 0.048, 0.9037], ["O", 0.6395, 0.6921, 0.9045], ["Ga", 0.2727, 0.9239, 0.7024], ["O", 0.8146, 0.169, 0.961], ["P", 0.5672, 0.5731, 0.8079], ["O", 0.7902, 0.643, 0.7389], ["Ga", 0.3677, 0.2797, 0.7187], ["P", 0.6186, 0.0732, 0.8428], ["P", 0.1552, 0.6202, 0.6919], ["P", 0.9573, 0.4421, 0.78], ["Ga", 0.8336, 0.7395, 0.8438], ["O", 0.346, 0.2591, 0.7606], ["O", 0.3377, 0.1762, 0.9605], ["O", 0.2284, 0.7659, 0.6791], ["O", 0.1656, 0.1017, 0.8157], ["P", 0.9235, 0.6661, 0.8991], ["O", 0.6971, 0.5975, 0.8242], ["O", 0.4367, 0.4658, 0.8231], ["O", 0.5421, 0.9268, 0.8295], ["O", 0.5421, 0.9688, 0.6342], ["O", 0.5483, 0.1982, 0.6366], ["O", 0.4503, 0.9278, 0.9632], ["Ga", 0.5249, 0.9996, 0.9007], ["O", 0.2641, 0.084, 0.7179], ["O", 0.7904, 0.5407, 0.9115], ["O", 0.0208, 0.9997, 0.9594], ["O", 0.1589, 0.3432, 0.8306], ["O", 0.1988, 0.8747, 0.9579], ["O", 0.0031, 0.5785, 0.6982], ["O", 0.9554, 0.4797, 0.6358], ["O", 0.3414, 0.0384, 0.7718], ["O", 0.0511, 0.6496, 0.9044], ["O", 0.5756, 0.8698, 0.8897], ["O", 0.6382, 0.1375, 0.924], ["P", 0.3157, 0.8425, 0.9459], ["O", 0.4028, 0.8933, 0.7236], ["Ga", 0.1616, 0.9856, 0.75], ["O", 0.4796, 0.2991, 0.6789], ["Ga", 0.4351, 0.9338, 0.7613], ["O", 0.1345, 0.3258, 0.6384], ["O", 0.9132, 0.0427, 0.8134], ["O", 0.4264, 0.2333, 0.8099], ["O", 0.3319, 0.7715, 0.7822], ["O", 0.1548, 0.8777, 0.6348], ["Ga", 0.0523, 0.5235, 0.9297], ["Ga", 0.66, 0.1359, 0.656], ["Ga", 0.4307, 0.7576, 0.8134], ["O", 0.5646, 0.7108, 0.8056], ["O", 0.4585, 0.5, 0.6473], ["O", 0.3779, 0.0419, 0.6713], ["O", 0.4533, 0.6274, 0.9725], ["O", 0.9078, 0.6646, 0.8665], ["O", 0.6959, 0.813, 0.9578], ["O", 0.9328, 0.3001, 0.6938], ["Ga", 0.698, 0.1817, 0.7825], ["O", 0.1818, 0.3633, 0.9594], ["O", 0.7738, 0.3469, 0.7272], ["P", 0.1857, 0.4743, 0.8153], ["O", 0.2472, 0.4775, 0.7856], ["P", 0.514, 0.8221, 0.6466], ["O", 0.8709, 0.7048, 0.9637], ["P", 0.1787, 0.1603, 0.8882], ["P", 0.0152, 0.8519, 0.6475], ["O", 0.3008, 0.2464, 0.8684], ["O", 0.0272, 0.9864, 0.7723], ["O", 0.842, 0.4798, 0.7811]]}, "structure_after_r2scan": {"lattice_angstrom": [[9.567, 5.524, 0.0], [-9.567, 5.524, 0.0], [0.0, 0.0, 46.894]], "sites_fractional": [["Ga", 0.9959, 0.499, 0.5972], ["Ga", 0.1633, 0.8346, 0.5969], ["Ga", 0.9957, 0.995, 0.5973], ["Ga", 0.1646, 0.3315, 0.5989], ["Ga", 0.3359, 0.6672, 0.5966], ["Ga", 0.3287, 0.1654, 0.5975], ["Ga", 0.5085, 0.497, 0.6065], ["Ga", 0.6659, 0.8303, 0.5961], ["Ga", 0.5025, 0.0004, 0.5957], ["Ga", 0.6604, 0.3408, 0.5984], ["Ga", 0.8285, 0.6579, 0.5971], ["Ga", 0.8324, 0.1691, 0.5981], ["N", 0.1669, 0.6673, 0.5856], ["N", 0.3342, 0.0001, 0.585], ["N", 0.1614, 0.1639, 0.5851], ["N", 0.3365, 0.4979, 0.5873], ["N", 0.5007, 0.8336, 0.5825], ["N", 0.4912, 0.3324, 0.5848], ["N", 0.663, 0.662, 0.5857], ["N", 0.8312, 0.001, 0.5851], ["N", 0.6668, 0.1722, 0.585], ["N", 0.8351, 0.4986, 0.5822], ["N", 0.9964, 0.831, 0.5827], ["N", 0.0005, 0.3334, 0.5846], ["Ga", 0.1664, 0.6666, 0.5431], ["Ga", 0.3335, 0.0004, 0.5428], ["Ga", 0.1659, 0.1666, 0.5431], ["Ga", 0.3352, 0.4989, 0.5445], ["Ga", 0.5001, 0.8332, 0.5417], ["Ga", 0.4992, 0.3348, 0.5435], ["Ga", 0.6651, 0.6641, 0.5436], ["Ga", 0.8333, 0.0004, 0.5429], ["Ga", 0.6674, 0.1688, 0.543], ["Ga", 0.8336, 0.5, 0.5419], ["Ga", 0.999, 0.8327, 0.5422], ["Ga", 0.0004, 0.3336, 0.543], ["N", 0.0, 0.5, 0.5293], ["N", 0.1667, 0.8333, 0.5293], ["N", 0.0, 0.0, 0.5293], ["N", 0.1667, 0.3333, 0.5293], ["N", 0.3333, 0.6667, 0.5293], ["N", 0.3333, 0.1667, 0.5293], ["N", 0.5, 0.5, 0.5293], ["N", 0.6667, 0.8333, 0.5293], ["N", 0.5, 0.0, 0.5293], ["N", 0.6667, 0.3333, 0.5293], ["N", 0.8333, 0.6667, 0.5293], ["N", 0.8333, 0.1667, 0.5293], ["Ga", 0.0, 0.5, 0.4875], ["Ga", 0.1667, 0.8333, 0.4875], ["Ga", 0.0, 0.0, 0.4875], ["Ga", 0.1667, 0.3333, 0.4875], ["Ga", 0.3333, 0.6667, 0.4875], ["Ga", 0.3333, 0.1667, 0.4875], ["Ga", 0.5, 0.5, 0.4875], ["Ga", 0.6667, 0.8333, 0.4875], ["Ga", 0.5, 0.0, 0.4875], ["Ga", 0.6667, 0.3333, 0.4875], ["Ga", 0.8333, 0.6667, 0.4875], ["Ga", 0.8333, 0.1667, 0.4875], ["N", 0.1667, 0.6667, 0.4739], ["N", 0.3333, 1.0, 0.4739], ["N", 0.1667, 0.1667, 0.4739], ["N", 0.3333, 0.5, 0.4739], ["N", 0.5, 0.8333, 0.4739], ["N", 0.5, 0.3333, 0.4739], ["N", 0.6667, 0.6667, 0.4739], ["N", 0.8333, 1.0, 0.4739], ["N", 0.6667, 0.1667, 0.4739], ["N", 0.8333, 0.5, 0.4739], ["N", 0.0, 0.8333, 0.4739], ["N", 1.0, 0.3333, 0.4739], ["Ga", 0.1667, 0.6667, 0.4322], ["Ga", 0.3333, 1.0, 0.4322], ["Ga", 0.1667, 0.1667, 0.4322], ["Ga", 0.3333, 0.5, 0.4322], ["Ga", 0.5, 0.8333, 0.4322], ["Ga", 0.5, 0.3333, 0.4322], ["Ga", 0.6667, 0.6667, 0.4322], ["Ga", 0.8333, 1.0, 0.4322], ["Ga", 0.6667, 0.1667, 0.4322], ["Ga", 0.8333, 0.5, 0.4322], ["Ga", 0.0, 0.8333, 0.4322], ["Ga", 1.0, 0.3333, 0.4322], ["N", 0.0, 0.5, 0.4185], ["N", 0.1667, 0.8333, 0.4185], ["N", 0.0, 0.0, 0.4185], ["N", 0.1667, 0.3333, 0.4185], ["N", 0.3333, 0.6667, 0.4185], ["N", 0.3333, 0.1667, 0.4185], ["N", 0.5, 0.5, 0.4185], ["N", 0.6667, 0.8333, 0.4185], ["N", 0.5, 0.0, 0.4185], ["N", 0.6667, 0.3333, 0.4185], ["N", 0.8333, 0.6667, 0.4185], ["N", 0.8333, 0.1667, 0.4185], ["Ga", 0.0, 0.5, 0.3768], ["Ga", 0.1667, 0.8333, 0.3768], ["Ga", 0.0, 0.0, 0.3768], ["Ga", 0.1667, 0.3333, 0.3768], ["Ga", 0.3333, 0.6667, 0.3768], ["Ga", 0.3333, 0.1667, 0.3768], ["Ga", 0.5, 0.5, 0.3768], ["Ga", 0.6667, 0.8333, 0.3768], ["Ga", 0.5, 0.0, 0.3768], ["Ga", 0.6667, 0.3333, 0.3768], ["Ga", 0.8333, 0.6667, 0.3768], ["Ga", 0.8333, 0.1667, 0.3768], ["N", 0.1667, 0.6667, 0.3631], ["N", 0.3333, 1.0, 0.3631], ["N", 0.1667, 0.1667, 0.3631], ["N", 0.3333, 0.5, 0.3631], ["N", 0.5, 0.8333, 0.3631], ["N", 0.5, 0.3333, 0.3631], ["N", 0.6667, 0.6667, 0.3631], ["N", 0.8333, 1.0, 0.3631], ["N", 0.6667, 0.1667, 0.3631], ["N", 0.8333, 0.5, 0.3631], ["N", 0.0, 0.8333, 0.3631], ["N", 1.0, 0.3333, 0.3631], ["H", 0.3333, 1.0, 0.3414], ["H", 0.1667, 0.1667, 0.3414], ["H", 0.3333, 0.5, 0.3414], ["H", 0.5, 0.8333, 0.3414], ["H", 0.6667, 0.6667, 0.3414], ["H", 0.6667, 0.1667, 0.3414], ["H", 0.8333, 0.5, 0.3414], ["H", 0.0, 0.8333, 0.3414], ["H", 1.0, 0.3333, 0.3414], ["Ga", 0.0019, 0.5051, 0.9998], ["Ga", 0.1692, 0.8344, 0.0015], ["Ga", 0.0048, 0.003, 0.0003], ["Ga", 0.1712, 0.3361, 0.0003], ["Ga", 0.3457, 0.6623, 0.9962], ["Ga", 0.3376, 0.1711, 0.9999], ["Ga", 0.5077, 0.5075, 0.9978], ["Ga", 0.6663, 0.8249, 0.997], ["Ga", 0.4986, 0.9964, 0.0027], ["Ga", 0.666, 0.3299, 0.0011], ["Ga", 0.8376, 0.6748, 0.0025], ["Ga", 0.8326, 0.1647, 0.0007], ["N", 0.1725, 0.6679, 0.0127], ["N", 0.3341, 0.0019, 0.0146], ["N", 0.1678, 0.1687, 0.0135], ["N", 0.3298, 0.494, 0.0154], ["N", 0.5049, 0.832, 0.013], ["N", 0.5033, 0.3359, 0.0132], ["N", 0.6709, 0.669, 0.0151], ["N", 0.8342, 0.9982, 0.0122], ["N", 0.666, 0.1647, 0.0141], ["N", 0.8322, 0.5002, 0.0135], ["N", 0.0076, 0.8394, 0.0148], ["N", 0.0001, 0.3343, 0.0122], ["Ga", 0.1686, 0.6667, 0.0545], ["Ga", 0.3331, 0.0006, 0.0558], ["Ga", 0.167, 0.1676, 0.0551], ["Ga", 0.3331, 0.4998, 0.0554], ["Ga", 0.5004, 0.8312, 0.0546], ["Ga", 0.5001, 0.3348, 0.0548], ["Ga", 0.6659, 0.6667, 0.0555], ["Ga", 0.8325, 0.9984, 0.0545], ["Ga", 0.6664, 0.1665, 0.0558], ["Ga", 0.8331, 0.5001, 0.0553], ["Ga", 0.0014, 0.8345, 0.056], ["Ga", 0.001, 0.334, 0.0547], ["N", 0.0, 0.5, 0.069], ["N", 0.1667, 0.8333, 0.069], ["N", 0.0, 0.0, 0.069], ["N", 0.1667, 0.3333, 0.069], ["N", 0.3333, 0.6667, 0.069], ["N", 0.3333, 0.1667, 0.069], ["N", 0.5, 0.5, 0.069], ["N", 0.6667, 0.8333, 0.069], ["N", 0.5, 0.0, 0.069], ["N", 0.6667, 0.3333, 0.069], ["N", 0.8333, 0.6667, 0.069], ["N", 0.8333, 0.1667, 0.069], ["Ga", 0.0, 0.5, 0.1108], ["Ga", 0.1667, 0.8333, 0.1108], ["Ga", 0.0, 0.0, 0.1108], ["Ga", 0.1667, 0.3333, 0.1108], ["Ga", 0.3333, 0.6667, 0.1108], ["Ga", 0.3333, 0.1667, 0.1108], ["Ga", 0.5, 0.5, 0.1108], ["Ga", 0.6667, 0.8333, 0.1108], ["Ga", 0.5, 0.0, 0.1108], ["Ga", 0.6667, 0.3333, 0.1108], ["Ga", 0.8333, 0.6667, 0.1108], ["Ga", 0.8333, 0.1667, 0.1108], ["N", 0.1667, 0.6667, 0.1244], ["N", 0.3333, 1.0, 0.1244], ["N", 0.1667, 0.1667, 0.1244], ["N", 0.3333, 0.5, 0.1244], ["N", 0.5, 0.8333, 0.1244], ["N", 0.5, 0.3333, 0.1244], ["N", 0.6667, 0.6667, 0.1244], ["N", 0.8333, 1.0, 0.1244], ["N", 0.6667, 0.1667, 0.1244], ["N", 0.8333, 0.5, 0.1244], ["N", 0.0, 0.8333, 0.1244], ["N", 1.0, 0.3333, 0.1244], ["Ga", 0.1667, 0.6667, 0.1661], ["Ga", 0.3333, 1.0, 0.1661], ["Ga", 0.1667, 0.1667, 0.1661], ["Ga", 0.3333, 0.5, 0.1661], ["Ga", 0.5, 0.8333, 0.1661], ["Ga", 0.5, 0.3333, 0.1661], ["Ga", 0.6667, 0.6667, 0.1661], ["Ga", 0.8333, 1.0, 0.1661], ["Ga", 0.6667, 0.1667, 0.1661], ["Ga", 0.8333, 0.5, 0.1661], ["Ga", 0.0, 0.8333, 0.1661], ["Ga", 1.0, 0.3333, 0.1661], ["N", 0.0, 0.5, 0.1798], ["N", 0.1667, 0.8333, 0.1798], ["N", 0.0, 0.0, 0.1798], ["N", 0.1667, 0.3333, 0.1798], ["N", 0.3333, 0.6667, 0.1798], ["N", 0.3333, 0.1667, 0.1798], ["N", 0.5, 0.5, 0.1798], ["N", 0.6667, 0.8333, 0.1798], ["N", 0.5, 0.0, 0.1798], ["N", 0.6667, 0.3333, 0.1798], ["N", 0.8333, 0.6667, 0.1798], ["N", 0.8333, 0.1667, 0.1798], ["Ga", 0.0, 0.5, 0.2215], ["Ga", 0.1667, 0.8333, 0.2215], ["Ga", 0.0, 0.0, 0.2215], ["Ga", 0.1667, 0.3333, 0.2215], ["Ga", 0.3333, 0.6667, 0.2215], ["Ga", 0.3333, 0.1667, 0.2215], ["Ga", 0.5, 0.5, 0.2215], ["Ga", 0.6667, 0.8333, 0.2215], ["Ga", 0.5, 0.0, 0.2215], ["Ga", 0.6667, 0.3333, 0.2215], ["Ga", 0.8333, 0.6667, 0.2215], ["Ga", 0.8333, 0.1667, 0.2215], ["N", 0.1667, 0.6667, 0.2352], ["N", 0.3333, 1.0, 0.2352], ["N", 0.1667, 0.1667, 0.2352], ["N", 0.3333, 0.5, 0.2352], ["N", 0.5, 0.8333, 0.2352], ["N", 0.5, 0.3333, 0.2352], ["N", 0.6667, 0.6667, 0.2352], ["N", 0.8333, 1.0, 0.2352], ["N", 0.6667, 0.1667, 0.2352], ["N", 0.8333, 0.5, 0.2352], ["N", 0.0, 0.8333, 0.2352], ["N", 1.0, 0.3333, 0.2352], ["H", 0.3333, 1.0, 0.2569], ["H", 0.1667, 0.1667, 0.2569], ["H", 0.3333, 0.5, 0.2569], ["H", 0.5, 0.8333, 0.2569], ["H", 0.6667, 0.6667, 0.2569], ["H", 0.6667, 0.1667, 0.2569], ["H", 0.8333, 0.5, 0.2569], ["H", 0.0, 0.8333, 0.2569], ["H", 1.0, 0.3333, 0.2569], ["O", 0.7589, 0.1019, 0.857], ["O", 0.754, 0.3408, 0.6731], ["O", 0.6191, 0.0161, 0.7683], ["O", 0.6756, 0.1236, 0.6957], ["O", 0.0404, 0.4751, 0.8104], ["O", 0.6786, 0.4727, 0.6265], ["Ga", 0.712, 0.45, 0.7502], ["O", 0.5866, 0.5315, 0.7775], ["O", 0.1641, 0.5127, 0.6717], ["O", 0.7124, 0.3198, 0.9591], ["Ga", 0.2812, 0.4178, 0.6649], ["O", 0.9718, 0.8497, 0.819], ["O", 0.9828, 0.9616, 0.6367], ["O", 0.0125, 0.843, 0.68], ["O", 0.2785, 0.6102, 0.8319], ["O", 0.1581, 0.2566, 0.9114], ["O", 0.5191, 0.842, 0.6784], ["P", 0.2417, 0.3991, 0.9297], ["O", 0.039, 0.0935, 0.8716], ["Ga", 0.2961, 0.2787, 0.8298], ["O", 0.2948, 0.7146, 0.9585], ["O", 0.8878, 0.2843, 0.7768], ["O", 0.8294, 0.1848, 0.6378], ["O", 0.637, 0.8056, 0.6358], ["P", 0.7654, 0.2338, 0.9406], ["O", 0.6524, 0.1841, 0.821], ["O", 0.8164, 0.9455, 0.9117], ["Ga", 0.1942, 0.0418, 0.9443], ["O", 0.5633, 0.6539, 0.7026], ["Ga", 0.5867, 0.6073, 0.7405], ["O", 0.9023, 0.7045, 0.6353], ["Ga", 0.8703, 0.8493, 0.9422], ["O", 0.5786, 0.2603, 0.7686], ["O", 0.3942, 0.4566, 0.9241], ["P", 0.0202, 0.9941, 0.8057], ["O", 0.4641, 0.6798, 0.7486], ["O", 0.3198, 0.1848, 0.6372], ["O", 0.9517, 0.8024, 0.911], ["O", 0.2893, 0.3653, 0.7004], ["O", 0.9744, 0.5264, 0.9617], ["Ga", 0.8194, 0.5141, 0.6533], ["O", 0.3534, 0.8883, 0.917], ["O", 0.7687, 0.5869, 0.683], ["O", 0.2511, 0.6183, 0.7175], ["O", 0.6144, 0.5012, 0.9618], ["O", 0.7659, 0.8441, 0.8628], ["P", 0.4266, 0.179, 0.6573], ["O", 0.525, 0.0744, 0.8667], ["Ga", 0.8798, 0.0405, 0.8522], ["Ga", 0.4584, 0.7501, 0.7127], ["Ga", 0.9884, 0.346, 0.6556], ["O", 0.1922, 0.494, 0.9168], ["O", 0.3735, 0.7073, 0.6357], ["Ga", 0.5767, 0.515, 0.6822], ["O", 0.8862, 0.3291, 0.921], ["O", 0.0674, 0.529, 0.7581], ["P", 0.6975, 0.8337, 0.8947], ["O", 0.5534, 0.4289, 0.7253], ["Ga", 0.5593, 0.6128, 0.9418], ["O", 0.1069, 0.8241, 0.7295], ["Ga", 0.7875, 0.5205, 0.9511], ["Ga", 0.9287, 0.6986, 0.7102], ["P", 0.7882, 0.2805, 0.7002], ["Ga", 0.2667, 0.6102, 0.7589], ["P", 0.4235, 0.2041, 0.7792], ["O", 0.1985, 0.0586, 0.905], ["O", 0.642, 0.6845, 0.905], ["Ga", 0.2744, 0.9224, 0.703], ["O", 0.8077, 0.1546, 0.9612], ["P", 0.5677, 0.5718, 0.8084], ["O", 0.792, 0.6408, 0.739], ["Ga", 0.3688, 0.2781, 0.7188], ["P", 0.6182, 0.07, 0.8432], ["P", 0.1567, 0.6187, 0.6924], ["P", 0.9583, 0.4439, 0.7804], ["Ga", 0.8353, 0.7342, 0.8442], ["O", 0.3464, 0.2585, 0.761], ["O", 0.3378, 0.1814, 0.9615], ["O", 0.2301, 0.7645, 0.6798], ["O", 0.1634, 0.0995, 0.8165], ["P", 0.932, 0.6647, 0.8993], ["O", 0.6942, 0.5919, 0.8255], ["O", 0.4351, 0.4639, 0.823], ["O", 0.5433, 0.9255, 0.8292], ["O", 0.542, 0.967, 0.6348], ["O", 0.549, 0.1964, 0.6373], ["O", 0.4692, 0.9726, 0.9634], ["Ga", 0.5255, 0.991, 0.9007], ["O", 0.2669, 0.0828, 0.7187], ["O", 0.8015, 0.5375, 0.912], ["O", 0.0225, 0.9989, 0.9599], ["O", 0.1566, 0.3427, 0.8306], ["O", 0.2067, 0.8807, 0.9586], ["O", 0.0053, 0.5771, 0.6992], ["O", 0.9566, 0.479, 0.6362], ["O", 0.3431, 0.0382, 0.7724], ["O", 0.059, 0.6466, 0.9046], ["O", 0.5765, 0.8613, 0.8901], ["O", 0.6446, 0.1374, 0.9217], ["P", 0.3345, 0.8608, 0.9492], ["O", 0.4041, 0.8917, 0.7242], ["Ga", 0.1631, 0.9844, 0.7505], ["O", 0.4795, 0.2971, 0.6794], ["Ga", 0.4379, 0.9346, 0.7618], ["O", 0.1349, 0.3244, 0.6388], ["O", 0.91, 0.0359, 0.8136], ["O", 0.4246, 0.2314, 0.8104], ["O", 0.3337, 0.7719, 0.7825], ["O", 0.1547, 0.8743, 0.6352], ["Ga", 0.0415, 0.5051, 0.9279], ["Ga", 0.6608, 0.1339, 0.6562], ["Ga", 0.4311, 0.7556, 0.8137], ["O", 0.5666, 0.7102, 0.8068], ["O", 0.459, 0.4982, 0.6478], ["O", 0.3779, 0.0406, 0.672], ["O", 0.4566, 0.6127, 0.9721], ["O", 0.9139, 0.663, 0.8667], ["O", 0.7002, 0.8061, 0.9585], ["O", 0.9331, 0.2976, 0.6942], ["Ga", 0.6992, 0.1834, 0.7835], ["O", 0.1818, 0.3547, 0.9596], ["O", 0.7736, 0.342, 0.7278], ["P", 0.1859, 0.4749, 0.8154], ["O", 0.2475, 0.4785, 0.7857], ["P", 0.5148, 0.8204, 0.6469], ["O", 0.8804, 0.7052, 0.964], ["P", 0.1759, 0.1637, 0.8883], ["P", 0.0155, 0.8501, 0.6478], ["O", 0.2984, 0.2497, 0.8685], ["O", 0.0284, 0.9832, 0.7727], ["O", 0.8426, 0.4811, 0.7815]]}, "definitions": "The barrier for holes is the channel's valence edge less the insulator's, and that for electrons is the insulator's conduction edge less the channel's. By our own rule, the glass's valence edge passes over one filled level for every 20 anions, which in oxides usually puts it 0.2 to 0.7 eV under the highest, and with nitrogen can put it further. Its conduction edge passes over up to as many empty levels that are spread over fewer than ten atoms.", "run_times": ["r²SCAN and HSE06 on the channel's crystal (4 atoms): 11 s on 16 vCPUs (Intel Xeon).", "melt, quench and vibrations of the glass with PET-MAD, 6 runs (116 atoms): 2,805 to 2,894 s each on 4 vCPUs (AMD EPYC).", "r²SCAN relaxation of the glass in the DFT code, 6 runs (116 atoms): 297 to 916 s each on 16 vCPUs (AMD EPYC, Intel Xeon).", "levels of the glass in the DFT code, once with HSE06 and twice with dielectric-dependent PBE0, 6 runs (116 atoms): 390 to 702 s each on 16 vCPUs (AMD EPYC, Intel Xeon).", "melt and quench of the insulator on the channel with PET-MAD, 10 runs (299 atoms): 744 to 16,511 s each on 16 vCPUs (AMD EPYC, Intel Xeon).", "r²SCAN relaxation of the stack in the DFT code, 10 runs (389 atoms): 490 to 1,019 s each on 16 vCPUs (AMD EPYC, Intel Xeon)."]}